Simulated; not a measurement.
{"formula": "Rb2Ge2S5", "space_group": "C2/c", "property": "Bader charges", "method": {"name": "r²SCAN+rVV10, with Bader's analysis of the density", "program": "our DFT code", "known_error": "In our tests on over 100 crystals, our DFT code's and VASP's mean charges of an element differed by 0.01 e in the median, and by about 0.3 e at most, in perchlorates, where our DFT code's match a calculation with all the electrons."}, "notes": ["Sites are numbered by element in the order of the structure's list, and are given only where an element's atoms differ by 0.05 e or more.", "A Bader charge is not an oxidation state: in a salt it's usually smaller, and in an alloy it also counts how the atoms share the space.", "Our own script averages the atoms' charges, and gives any maximum of the density on a bond between two like atoms of a non-metal or metalloid to those atoms.", "The remaining notes are on the crystal's structure and ground state.", "The gap in r²SCAN+rVV10 is typically 20 to 30% too narrow, by our tests."], "values": {"mean_charges_e": {"Rb": 0.84, "Ge": 1.42, "S": -0.91}, "charges_of_unlike_sites_e": {"S1": -0.83, "S2": -0.86, "S3": -0.87, "S4": -1.0, "S5": -0.83, "S6": -0.97}, "mean_basin_volumes_Å3": {"Rb": 28.4, "Ge": 12.8, "S": 34.7}}, "structure": {"cell": {"a": 15.315, "b": 15.375, "c": 9.082, "beta": 106.94}, "sites": [["Rb", "8f", 0.1345, 0.0716, 0.1314], ["Rb", "8f", 0.1555, 0.3646, 0.3801], ["Ge", "8f", 0.0673, 0.2035, 0.6177], ["Ge", "8f", 0.1074, 0.3733, 0.9065], ["S", "4e", 0, 0.542, 0.25], ["S", "4e", 0, 0.8847, 0.25], ["S", "8f", 0.0422, 0.2847, 0.0414], ["S", "8f", 0.1201, 0.1261, 0.4703], ["S", "8f", 0.1753, 0.2876, 0.7691], ["S", "8f", 0.2092, 0.4483, 0.0632]], "relaxed_in": "r²SCAN+rVV10", "starting_structure": "a calculated one from the Materials Project"}, "ground_state": {"method": "r²SCAN+rVV10", "program": "our DFT code", "energy_above_hull_meV_per_atom": 0, "magnetic_order": "none"}, "run_times": {"this_property": ["Our DFT code, r²SCAN+rVV10 single point with Bader charges (36 atoms, 48 k-points): 40 s on 16 vCPUs (AMD EPYC)."]}}